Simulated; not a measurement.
{"formula": "Zr3N2", "space_group": "Immm", "property": "phonon spectrum", "method": {"name": "harmonic phonons by finite displacements in r²SCAN", "program": "The DFT code for the forces and phonopy 4.13 for the interpolation, with our own scripts for the force constants and sums", "known_error": "In our tests on crystals that r²SCAN makes metals without moments, the entropy at 298 K was typically 2% from the measured one and at worst 13% too low (13 crystals), the highest optical frequency at Γ, without any longitudinal shift, typically 4% and at worst 14% (14), and the zone's boundary wasn't tested."}, "notes": ["The force constants are from frozen waves at 12 distinct wavevectors, on a superlattice that is at least 11 Å across.", "The electrons are smeared by 0.15 eV, which weakens any anomaly that comes from the Fermi surface.", "The sums over the modes are given whether or not the crystal survives to each temperature, and leave out anharmonicity, thermal expansion and the electrons' part.", "The k-points can move a metal's low modes far: in our tests a denser mesh raised one by half in one metal, and made a large imaginary one real in another.", "An instability that the Fermi surface causes between the calculated wavevectors could be missed, as could a weak one to a uniform strain.", "The Debye temperature is that of a Debye spectrum with the same mean frequency, and can lie far from the usual one, which rests on the sound waves.", "The dispersion's lines are in the reciprocal axes of the conventional cell, and run from Γ up to the wave that doubles the primitive cell. A point with * is interpolated, which is least sure for the lowest branches, and can make a real mode imaginary.", "Wavevectors q are in the reciprocal axes of the conventional cell."], "values": {"has_imaginary_modes": false, "highest_frequency_cm-1": 544, "optical_frequencies_at_gamma_cm-1": [155, 176, 193, 205, 223, 238, 458, 473, 480, 493, 498, 518], "frequencies_at_zone_boundary_cm-1": {"q = (0, 1/2, 1/2)": [63, 134, 152, 156, 171, 175, 180, 226, 270, 462, 470, 502, 504, 506, 509], "q = (0, 0, 1)": [95, 111, 114, 138, 161, 198, 201, 210, 225, 454, 465, 473, 484, 506, 511], "q = (1/2, 1/2, 0)": [127, 170, 176, 178, 186, 210, 212, 256, 267, 473, 476, 479, 487, 535, 544], "q = (1/2, 0, 1/2)": [159, 161, 177, 187, 205, 212, 224, 226, 230, 466, 483, 490, 492, 493, 503]}, "dispersion_cm-1": {"(ζ, 0, 0)": {"ζ = 0": [0, 0, 0, 155, 176, 193, 205, 223, 238, 458, 473, 480, 493, 498, 518], "ζ = 1/4*": [95, 96, 153, 176, 185, 212, 215, 228, 231, 454, 482, 484, 488, 495, 512], "ζ = 1/2": [159, 164, 173, 188, 208, 212, 225, 227, 228, 469, 483, 489, 490, 502, 505], "ζ = 3/4*": [139, 142, 146, 147, 184, 192, 208, 223, 223, 455, 472, 477, 483, 490, 520], "ζ = 1": [95, 111, 114, 138, 161, 198, 201, 210, 225, 454, 465, 473, 484, 506, 511]}, "(0, ζ, 0)": {"ζ = 0": [0, 0, 0, 155, 176, 193, 205, 223, 238, 458, 473, 480, 493, 498, 518], "ζ = 1/4*": [73, 79, 98, 153, 174, 196, 206, 206, 256, 453, 474, 496, 496, 499, 510], "ζ = 1/2": [79, 136, 136, 155, 170, 174, 180, 231, 265, 461, 462, 499, 502, 506, 508], "ζ = 3/4*": [89, 134, 144, 151, 158, 182, 197, 226, 241, 450, 468, 487, 494, 501, 508], "ζ = 1": [95, 111, 114, 138, 161, 198, 201, 210, 225, 454, 465, 473, 484, 506, 511]}, "(0, 0, ζ)": {"ζ = 0": [0, 0, 0, 155, 176, 193, 205, 223, 238, 458, 473, 480, 493, 498, 518], "ζ = 1/4*": [31, 34, 57, 150, 172, 195, 205, 221, 238, 460, 473, 481, 489, 499, 518], "ζ = 1/2": [59, 67, 107, 138, 162, 198, 207, 214, 235, 462, 470, 479, 485, 501, 516], "ζ = 3/4*": [82, 95, 123, 145, 148, 199, 205, 209, 229, 459, 466, 475, 484, 504, 513], "ζ = 1": [95, 111, 114, 138, 161, 198, 201, 210, 225, 454, 465, 473, 484, 506, 511]}}, "density_of_states": {"bin_width_cm-1": 40, "percent_of_modes": [0, 2, 5, 11, 20, 16, 6, 0, 0, 0, 0, 14, 22, 4]}, "mean_frequency_cm-1": 304, "mean_frequency_by_element_cm-1": {"Zr": 189, "N": 476}, "debye_temperature_of_the_mean_frequency_K": 583, "widest_gap_cm-1": 178, "branch_groups": [{"branches": 9, "range_cm-1": [0, 270], "kinetic_energy_percent": {"Zr": 97}}, {"branches": 6, "range_cm-1": [448, 544], "kinetic_energy_percent": {"N": 96}}], "zero_point_energy_meV_per_atom": 56.6, "vibrational_free_energy_meV_per_atom": {"50 K": 56, "100 K": 55, "200 K": 45, "298 K": 27, "600 K": -68, "1000 K": -249}, "vibrational_entropy_J_per_K_mol_atoms": {"50 K": 1.0, "100 K": 5.1, "200 K": 14.1, "298 K": 21.6, "600 K": 37.2, "1000 K": 49.5}, "isochoric_heat_capacity_J_per_K_mol_atoms": {"50 K": 2.9, "100 K": 9.2, "200 K": 16.8, "298 K": 20.4, "600 K": 23.6, "1000 K": 24.5}, "isochoric_specific_heat_at_298_K_J_per_g_K": 0.338, "mean_on_site_force_constant_N_per_m": {"Zr": 218, "N": 191}, "rms_displacement_along_one_axis_at_298_K_Å": {"Zr": 0.059, "N": 0.065}, "rms_displacement_along_one_axis_at_0_K_Å": {"Zr": 0.033, "N": 0.052}, "rms_displacement_by_axis_at_298_K_Å": {"Zr": {"a": 0.055, "b": 0.062, "c": 0.058}, "N": {"a": 0.064, "b": 0.064, "c": 0.066}}}, "structure": {"cell": {"a": 3.277, "b": 4.512, "c": 9.909}, "sites": [["Zr", "2a", 0, 0, 0], ["Zr", "4i", 0, 0, 0.3195], ["N", "4j", 0.5, 0, 0.1632]], "relaxed_in": "r²SCAN", "starting_structure": "a calculated one from the Open Quantum Materials Database"}, "ground_state": {"method": "r²SCAN", "program": "dft", "energy_above_hull_meV_per_atom": 9, "magnetic_order": "none"}, "notes_on_the_results": {"notes": ["The zone's boundary is listed only where a wave doubles the cell. The softest mode there has 97% of its kinetic energy on Zr. Zr moves furthest."]}, "run_times": {"this_property": ["r²SCAN single point (5 atoms, 1,536 k-points): 27 s on 4 vCPUs (Intel Xeon).", "r²SCAN single point, 54 runs: from 14 s (5 atoms, 1,536 k-points) to 2.6 min (20 atoms, 384 k-points) on 16 vCPUs, summing to 55 min.", "phonopy, phonon spectrum and thermal properties from given force constants (5 atoms): 2 s on 4 vCPUs (AMD EPYC).", "phonopy, phonon density of states from given force constants (5 atoms): 1 s on 4 vCPUs (AMD EPYC).", "phonopy, phonon dispersion from given force constants (5 atoms): 1 s on 4 vCPUs (AMD EPYC).", "Together these used 15 vCPU-hours."]}}